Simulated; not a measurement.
{"series": "surface segregation, as the crystal changes (dopant: Al; face: (111)-2×2 with adatoms; cover: none)", "what_changes": "the crystal", "about": "These values are gathered from the members' own records, and the series may have further members that aren't given here. A pair of members is compared in the methods that have both. The methods disagree on it if two put it in opposite orders, each by more than any stated margin, and it's otherwise too close to tell if one is within that margin. Signs are counted likewise. A percentage is null where the mean size is within the margin. Agreement between methods doesn't show that they're right.", "quantities": [{"quantity": "the segregation energy from a deep layer to the lowest site in the outermost layer of the atoms that it replaces, with any cover left in place, in eV", "methods_and_checks": ["Plane-wave PAW DFT on slabs in the DFT code, with no zero-point terms. The structures were relaxed with r²SCAN+rVV10, and any other method is a single point on those. This sort of step missed our check against measurements. Against 6 measured segregation enthalpies on Si(001) and Ge(001), r²SCAN+rVV10 was off by 0.29 eV on average (53% of their mean size), and too low in 4. On the same structures the error was 0.30 eV (53%) in HSE06-D3(BJ), 0.26 eV (47%) in rev-vdW-DF2, 0.28 eV (51%) in RPBE. Of 9 differences over 0.3 eV between those cases, r²SCAN+rVV10 had the right sign in 8, and was off by 0.39 eV (72%) on average. The references are all one laboratory's, from growth that may not have reached equilibrium, and no compound was checked. RPBE has no dispersion term, so can put a state that dispersion binds, as it does a large adsorbed molecule, far too high. The methods' agreement is therefore also counted without it. "], "members": [{"member": "Ge", "note": "Its own record lists a doubt.", "r²SCAN+rVV10": -0.18, "HSE06-D3(BJ)": -0.22, "rev-vdW-DF2": -0.04, "RPBE": -0.06}, {"member": "Si", "note": "Its own record lists a doubt. Its deep reference's carrier is trapped far from the dopant, so the value depends on that depth.", "r²SCAN+rVV10": -1.24, "HSE06-D3(BJ)": -1.33, "rev-vdW-DF2": -1.13, "RPBE": -1.12}], "agreement": {"margin": 0.03, "all methods but RPBE": {"on_each_member's_sign": {"agree": 2, "disagree": 0}, "on_each_pair's_order": {"agree": 1, "disagree": 0}}, "all methods": {"on_each_member's_sign": {"agree": 2, "disagree": 0}, "on_each_pair's_order": {"agree": 1, "disagree": 0}}, "HSE06-D3(BJ) against r²SCAN+rVV10": {"on_each_member's_sign": {"agree": 2, "disagree": 0}, "on_each_pair's_order": {"agree": 1, "disagree": 0}, "mean_difference": -0.065, "mean_absolute_difference_as_percent_of_the_mean_size": 9.2, "mean_absolute_difference_in_changes_between_members_as_percent_of_their_mean_size": 4.7}, "rev-vdW-DF2 against r²SCAN+rVV10": {"on_each_member's_sign": {"agree": 2, "disagree": 0}, "on_each_pair's_order": {"agree": 1, "disagree": 0}, "mean_difference": 0.125, "mean_absolute_difference_as_percent_of_the_mean_size": 17.6, "mean_absolute_difference_in_changes_between_members_as_percent_of_their_mean_size": 2.8}, "RPBE against r²SCAN+rVV10": {"on_each_member's_sign": {"agree": 2, "disagree": 0}, "on_each_pair's_order": {"agree": 1, "disagree": 0}, "mean_difference": 0.12, "mean_absolute_difference_as_percent_of_the_mean_size": 16.9, "mean_absolute_difference_in_changes_between_members_as_percent_of_their_mean_size": 0.0}}}, {"quantity": "the segregation energy from a deep layer to the lowest site in the second outermost layer of the atoms that it replaces, with any cover left in place, in eV", "methods_and_checks": ["Plane-wave PAW DFT on slabs in the DFT code, with no zero-point terms. The structures were relaxed with r²SCAN+rVV10, and any other method is a single point on those. This sort of step missed our check against measurements. Against 6 measured segregation enthalpies on Si(001) and Ge(001), r²SCAN+rVV10 was off by 0.29 eV on average (53% of their mean size), and too low in 4. On the same structures the error was 0.30 eV (53%) in HSE06-D3(BJ), 0.26 eV (47%) in rev-vdW-DF2, 0.28 eV (51%) in RPBE. Of 9 differences over 0.3 eV between those cases, r²SCAN+rVV10 had the right sign in 8, and was off by 0.39 eV (72%) on average. The references are all one laboratory's, from growth that may not have reached equilibrium, and no compound was checked. RPBE has no dispersion term, so can put a state that dispersion binds, as it does a large adsorbed molecule, far too high. The methods' agreement is therefore also counted without it. "], "members": [{"member": "Ge", "note": "Its own record lists a doubt.", "r²SCAN+rVV10": -0.03, "HSE06-D3(BJ)": -0.11, "rev-vdW-DF2": 0.1, "RPBE": 0.09}, {"member": "Si", "note": "Its own record lists a doubt. Its deep reference's carrier is trapped far from the dopant, so the value depends on that depth.", "r²SCAN+rVV10": -0.84, "HSE06-D3(BJ)": -0.94, "rev-vdW-DF2": -0.7, "RPBE": -0.71}], "agreement": {"margin": 0.03, "all methods but RPBE": {"on_each_member's_sign": {"agree": 1, "disagree": 1}, "on_each_pair's_order": {"agree": 1, "disagree": 0}}, "all methods": {"on_each_member's_sign": {"agree": 1, "disagree": 1}, "on_each_pair's_order": {"agree": 1, "disagree": 0}}, "HSE06-D3(BJ) against r²SCAN+rVV10": {"on_each_member's_sign": {"agree": 1, "disagree": 0, "too_close_to_tell": 1}, "on_each_pair's_order": {"agree": 1, "disagree": 0}, "mean_difference": -0.09, "mean_absolute_difference_as_percent_of_the_mean_size": 20.7, "mean_absolute_difference_in_changes_between_members_as_percent_of_their_mean_size": 2.5}, "rev-vdW-DF2 against r²SCAN+rVV10": {"on_each_member's_sign": {"agree": 1, "disagree": 0, "too_close_to_tell": 1}, "on_each_pair's_order": {"agree": 1, "disagree": 0}, "mean_difference": 0.135, "mean_absolute_difference_as_percent_of_the_mean_size": 31.0, "mean_absolute_difference_in_changes_between_members_as_percent_of_their_mean_size": 1.2}, "RPBE against r²SCAN+rVV10": {"on_each_member's_sign": {"agree": 1, "disagree": 0, "too_close_to_tell": 1}, "on_each_pair's_order": {"agree": 1, "disagree": 0}, "mean_difference": 0.125, "mean_absolute_difference_as_percent_of_the_mean_size": 28.7, "mean_absolute_difference_in_changes_between_members_as_percent_of_their_mean_size": 1.2}}}]}